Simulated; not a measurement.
{"material": "Li2MgPb", "space_group": "Fm-3m (225)", "method": "Plane-wave PAW DFT in our DFT code, on a perfect, fully ordered crystal, which may really be disordered, or stable only at another pressure or temperature. The main method, r²SCAN, relaxed it at 0 K within its space group, and searched its primitive cell for a lower electronic or magnetic state. Its Fermi surface is in r²SCAN, PBEsol, LAK (the meta-GGA of Lebeda, Aschebrock and Kümmel), HSE06 and r²SCAN with spin–orbit coupling, all from that structure and any moments, with no further search. Spin–orbit coupling is left out unless it's named. The interpolated bands were cut into sheets at a row of energies, for a thermal mean at 295 K, and Chambers's formula was summed over the electrons' semiclassical orbits on them, without magnetic breakdown. Except in any section on phonons, the scattering isn't calculated. Every state is assumed to have either the same mean free path λ or the same relaxation time, whose size then cancels from the weak-field Hall coefficient.", "definitions": "The Hall tensor R is that of E = (R B) × J, and is negative for electrons. Its mean is a third of its trace. The Hall density is 1/|eR|, from that mean, and counts the carriers only for a single round pocket. ρλ is the resistivity times an equal path, and its mean is that of the mean conductivity. The Hall mobility is the size of the mean R over the mean resistivity, so in an anisotropic metal it mixes directions. It's left out where the anisotropy is extreme, or puts it above the mobility for every choice of axes. The ballistic conductance is per area of the named plane. x lies along a, y in the plane of a and b, and z at right angles to both.", "tests": "Our tests, as shares of a Hall tensor's largest component (or of 0.5e-10 m³/C, if that is more), for assumed scattering: in the main method, finer meshes and sheets moved about 4,000 metals' tensors at 0 K by a median 0.3%, about one in 100 by over 10%, and the worst by 56%. Our own sum over the triangles stands in for the orbits where the usual sheets failed, where ρλ differs over tenfold between directions, or where the tensors at 0 and 295 K lie very far apart. In PBEsol, VASP with BoltzTraP2 repeated 131 cells of up to 8 atoms within a median 2.5% for equal paths and 5% for equal times, though a tenth were over about 20% off, and the worst 73%. The finer settings moved the mean transverse magnetoresistance at 100 T nm by a median 0.3% of itself and up to 20%, where it's over 0.001%. HSE06's k-mesh is twice as coarse as the others', and neither it nor the phonons' meshes were tested.", "lab_check": "Our Hall coefficients missed their lab check, which was fixed beforehand for equal paths. In 15 nonmagnetic compounds at room temperature, two of them silicides and none an aluminide, the main method's differed from the measured ones by a median 59%, with one sign wrong, and 5 of 14 elements' signs were wrong too. For equal times the compounds' differed by 57%, with no sign wrong. With the phonons' own scattering they differed by 39%, with no sign wrong, in the 14 that gave a value. Most of the measurements are of films or were read off figures, and three doubtful ones were left out. Other studies of three of our worst misses, which we looked for only afterwards, differ from those used by up to tenfold and lie nearer to ours, so these figures may overstate our errors up to twofold.", "series": ["Crystals in Fm-3m with 2 Li, 1 Mg and 1 X in the primitive cell: Hall coefficients"], "doubts": ["Some of these results are doubtful; see the notes after them."], "with_the_phonons'_scattering": {"method": "The linearised Boltzmann equation was solved at 295 K, at each functional's own 0 K lattice and without spin–orbit coupling, with harmonic phonons and their couplings from density-functional perturbation theory. It leaves out thermal expansion, anharmonicity, defects and all other scattering. The mean free path is ρλ over the resistivity, averaged over three axes.", "doubts": ["Some of these results are doubtful; see the notes after them."], "by_method": {"r²SCAN": {"Hall_coefficient_1e-10_m3_C": 0.956, "resistivity_uohm_cm": 18.8, "mean_free_path_nm": 10.2, "Hall_mobility_cm2_V_s": 5.1, "cell_lengths_A": [6.767, 6.767, 6.767]}, "PBEsol": {"Hall_coefficient_1e-10_m3_C": -0.278, "resistivity_uohm_cm": 17.6, "mean_free_path_nm": 10.1, "Hall_mobility_cm2_V_s": 1.6, "cell_lengths_A": [6.739, 6.739, 6.739]}, "RPBE": {"Hall_coefficient_1e-10_m3_C": -0.385, "resistivity_uohm_cm": 20.9, "mean_free_path_nm": 8.29, "Hall_mobility_cm2_V_s": 1.8, "cell_lengths_A": [6.926, 6.926, 6.926]}}, "the_resistivity's_lab_check": "This method missed its lab check. At room temperature the main method differed from the measured phonon-limited resistivities of 10 compounds by a factor of 1.6 on average (7 too low). Studies of one compound can differ by 70%. It differed from 16 less certain values, most of which include defects' resistance, by a factor of 1.9 on average (15 too low).", "notes_on_the_results": {"doubts": ["In PBEsol the program puts the Hall tensor's numerical error at over 5%.", "With the phonons' scattering, the methods disagree on the mean Hall coefficient's sign."]}}, "Hall_coefficient_at_295_K_for_assumed_scattering_1e-10_m3_C": {"r²SCAN": {"equal_mean_free_paths": 0.714, "equal_relaxation_times": -1.76}, "PBEsol": {"equal_mean_free_paths": 0.479, "equal_relaxation_times": -1.68}, "LAK": {"equal_mean_free_paths": 0.603, "equal_relaxation_times": -1.23}, "HSE06": {"equal_mean_free_paths": 0.671, "equal_relaxation_times": -1.96}, "r²SCAN with spin–orbit coupling": {"equal_mean_free_paths": -0.68, "equal_relaxation_times": -4.93}}, "its_mean_for_equal_paths": {"sign": "The methods disagree on its sign.", "range_across_methods_1e-10_m3_C": 1.39, "as_percent_of_their_mean_size": 220.0, "equal_times_give_the_opposite_sign_in": ["r²SCAN", "PBEsol", "LAK", "HSE06"]}, "by_band_in_r²SCAN_for_equal_paths": {"about": "The bands near the Fermi level, upwards in energy, but for those with next to no part. Two that a screw axis sticks together on a face of the zone count as one.", "bands": [{"percent_of_the_conductivity": 0.4, "part_of_the_mean_Hall_coefficient_1e-10_m3_C": 0.231}, {"percent_of_the_conductivity": 9.4, "part_of_the_mean_Hall_coefficient_1e-10_m3_C": 1.96}, {"percent_of_the_conductivity": 46.0, "part_of_the_mean_Hall_coefficient_1e-10_m3_C": 2.85}, {"percent_of_the_conductivity": 44.2, "part_of_the_mean_Hall_coefficient_1e-10_m3_C": -4.33}]}, "magnetoresistance": {"about": "The rise of the resistivity in a field, in % and to no finer than 0.001, for equal paths. It depends only on the field times the path. A mean is over fields and currents along x, y and z. These values have no lab check.", "transverse_mean": {"r²SCAN": {"100 T nm": 1.4, "1000 T nm": 43.0}, "PBEsol": {"100 T nm": 1.4, "1000 T nm": 40.0}, "LAK": {"100 T nm": 1.4, "1000 T nm": 41.0}, "HSE06": {"100 T nm": 1.4, "1000 T nm": 43.0}, "r²SCAN with spin–orbit coupling": {"100 T nm": 0.88, "1000 T nm": 34.0}}, "longitudinal_mean": {"r²SCAN": {"100 T nm": 0.94, "1000 T nm": 15.0}, "PBEsol": {"100 T nm": 0.94, "1000 T nm": 14.0}, "LAK": {"100 T nm": 0.95, "1000 T nm": 14.0}, "HSE06": {"100 T nm": 0.93, "1000 T nm": 15.0}, "r²SCAN with spin–orbit coupling": {"100 T nm": 0.3, "1000 T nm": 7.9}}}, "Fermi_surface": {"r²SCAN": {"rho_lambda_1e-16_ohm_m2": 19.2, "mean_speed_1e5_m_s": 9.59, "ballistic_conductance_1e15_S_m2": {"(001)": 0.369, "(110)": 0.392, "(111)": 0.399}}, "PBEsol": {"rho_lambda_1e-16_ohm_m2": 17.8, "mean_speed_1e5_m_s": 9.21, "ballistic_conductance_1e15_S_m2": {"(001)": 0.397, "(110)": 0.424, "(111)": 0.432}}, "LAK": {"rho_lambda_1e-16_ohm_m2": 17.7, "mean_speed_1e5_m_s": 10.1, "ballistic_conductance_1e15_S_m2": {"(001)": 0.397, "(110)": 0.424, "(111)": 0.432}}, "HSE06": {"rho_lambda_1e-16_ohm_m2": 19.3, "mean_speed_1e5_m_s": 10.2, "ballistic_conductance_1e15_S_m2": {"(001)": 0.368, "(110)": 0.39, "(111)": 0.397}}, "r²SCAN with spin–orbit coupling": {"rho_lambda_1e-16_ohm_m2": 20.0, "mean_speed_1e5_m_s": 9.03, "ballistic_conductance_1e15_S_m2": {"(001)": 0.338, "(110)": 0.38, "(111)": 0.393}}}, "at_0_K": {"Hall_coefficient_1e-10_m3_C": {"r²SCAN": {"equal_mean_free_paths": 0.701, "equal_relaxation_times": -1.77}}, "largest_change_of_a_component_with_finer_meshes_and_sheets_in_r²SCAN": {"equal_mean_free_paths": {"1e-10_m3_C": 0.001, "percent_of_the_largest_component": 0.1}, "equal_relaxation_times": {"1e-10_m3_C": 0.01, "percent_of_the_largest_component": 0.6}}}, "copper_calculated_likewise": {"Hall_coefficient_at_295_K_1e-10_m3_C": {"with_the_phonons'_scattering": {"r²SCAN": -0.399, "PBEsol": -0.389, "RPBE": -0.477}, "equal_mean_free_paths": {"r²SCAN": -0.357, "PBEsol": -0.358, "LAK": -0.35, "HSE06": -0.375}, "equal_relaxation_times": {"r²SCAN": -0.452, "PBEsol": -0.453, "LAK": -0.444, "HSE06": -0.472}}, "transverse_magnetoresistance_at_100_T_nm_percent": {"r²SCAN": 0.027, "PBEsol": 0.027, "LAK": 0.027, "HSE06": 0.028}}, "structure_in_r²SCAN": {"conventional_cell": {"lengths_A": [6.7675, 6.7675, 6.7675], "angles_deg": [90.0, 90.0, 90.0]}, "primitive_vectors_A": [[0.0, 3.3837, 3.3837], [3.3837, 0.0, 3.3837], [3.3837, 3.3837, 0.0]], "fractional_sites": [["Li", 0.25, 0.25, 0.25], ["Li", 0.75, 0.75, 0.75], ["Mg", 0.0, 0.0, 0.0], ["Pb", 0.5, 0.5, 0.5]]}, "notes_on_the_results": {"doubts": ["The mean Hall coefficient's sign depends on the scattering: r²SCAN's for equal paths is the opposite of that for equal times and the phonons' own scattering in PBEsol and RPBE, and so may be wrong.", "In r²SCAN its bands' parts of the mean Hall coefficient for equal paths nearly cancel, so unequal scattering could change even its sign."]}, "run_times": ["r²SCAN relaxation of the crystal, with a search for lower electronic states, in our DFT code (4 atoms): 14 s on 32 vCPUs (AMD EPYC).", "r²SCAN Fermi sheets at 295 K, with their orbits in a magnetic field, in our DFT code (4 atoms): 995 s on 16 vCPUs (Intel Xeon).", "r²SCAN Fermi sheets at 0 K, with their orbits in a magnetic field, in our DFT code, 2 runs (4 atoms): 20 to 27 s each on 16 vCPUs (Intel Xeon).", "PBEsol Fermi sheets at 295 K, with their orbits in a magnetic field, in our DFT code (4 atoms): 215 s on 16 vCPUs (Intel Xeon).", "LAK Fermi sheets at 295 K, with their orbits in a magnetic field, in our DFT code (4 atoms): 283 s on 16 vCPUs (Intel Xeon).", "HSE06 Fermi sheets at 295 K, with their orbits in a magnetic field, in our DFT code (4 atoms): 67 s on 16 vCPUs (AMD EPYC).", "r²SCAN with spin–orbit coupling Fermi sheets at 295 K, with their orbits in a magnetic field, in our DFT code (4 atoms): 36 s on 16 vCPUs (AMD EPYC).", "r²SCAN phonons and their Hall coefficient, in our DFT code (4 atoms): 377 s on 32 vCPUs (AMD EPYC).", "PBEsol relaxation of the crystal, with a search for lower electronic states, in our DFT code (4 atoms): 11 s on 32 vCPUs (AMD EPYC).", "PBEsol phonons and their Hall coefficient, in our DFT code (4 atoms): 283 s on 32 vCPUs (AMD EPYC).", "RPBE relaxation of the crystal, with a search for lower electronic states, in our DFT code (4 atoms): 37 s on 32 vCPUs (AMD EPYC).", "RPBE phonons and their Hall coefficient, in our DFT code (4 atoms): 322 s on 32 vCPUs (AMD EPYC)."]}